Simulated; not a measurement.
{"formula": "MgFe2O4", "space_group": "Imma", "property": "formation and cohesive energy", "units": {"formation energy": "eV per atom", "cohesive energy": "eV per atom"}, "notes": ["These energies are for 0 K, without zero-point motion, and without spin–orbit coupling unless their method names it.", "The starting structure is a guess, made by putting its elements into the structure of NiFe2O4 from the Materials Project, with 14 atoms in the primitive cell.", "The real crystal is a cubic spinel that is mostly inverse, with Mg and Fe mixed on the octahedral sites. This is an ordered model of the wholly inverse one, in Imma, whose a and b axes lie at 45° to the cube's.", "The ground states with a U are in r²SCAN+U (U = 2.5 eV on Fe) and PBE+U (U = 3.5 eV on Fe).", "Each ground state has the lowest of a few collinear magnetic orders, which needn't be the real crystal's.", "A method without structure_from relaxed the crystal itself. Its time sums all of its runs on this crystal, with any search of magnetic orders. A method with structure_from starts from that ground state, whose runs its time leaves out, and so does one with relaxed_again_from, which then relaxes the crystal by its own method. Runs on elements and free atoms, which many crystals share, are mostly left out too. Machines differ, so like runs' times can differ severalfold. K-points are counted before symmetry."], "notes_on_several_methods": [{"methods": ["LDA", "BLYP", "PBE", "PBEsol", "revPBE", "RPBE", "BEEF-vdW", "optB88-vdW", "PBE+D3", "rev-vdW-DF2", "revPBE+D3", "rVV10", "vdW-DF-cx", "vdW-DF2", "vdW-DF3-opt2"], "note": "The ground state's runs didn't search the filling of the open d or f shell, so a state of lower energy, perhaps with a gap, may have been missed."}], "caution": "Some of these results are doubtful; see the notes after them.", "calculated": {"the local density approximation": [{"method": "LDA", "program": "our DFT code", "notes": ["Its PAW files were made for PBE, and in tests two programs' LDA formation energies typically differed by 0.01 eV per atom, and by 0.02 in oxides."], "values": {"formation energy": -1.897}, "magnetic_order": "ferrimagnetic", "vCPU_hours": 2.0, "longest_run": "Our DFT code, LDA relaxation (14 atoms, 300 k-points, spin-polarised, 14 steps): 40 s on 16 vCPUs (Intel Xeon)"}], "GGAs": [{"method": "BLYP", "program": "our DFT code", "values": {"formation energy": -1.858}, "magnetic_order": "ferrimagnetic", "vCPU_hours": 3.2, "longest_run": "Our DFT code, BLYP single point with band energies (14 atoms, 576 k-points, bands at 379 k-points, spin-polarised): 1.8 min on 16 vCPUs (Intel Xeon)"}, {"method": "PBE", "program": "VASP 6.6.1", "values": {"formation energy": -1.7}, "magnetic_order": "ferrimagnetic, undecided"}, {"method": "PBE", "program": "our DFT code", "values": {"formation energy": -1.701}, "magnetic_order": "ferrimagnetic", "vCPU_hours": 2.5, "longest_run": "Our DFT code, PBE relaxation (28 atoms, 150 k-points, spin-polarised, 7 steps): 71 s on 16 vCPUs (Intel Xeon)"}, {"method": "PBEsol", "program": "our DFT code", "notes": ["Its formation energy is from hcp Mg (space group P6_3/mmc), hcp Fe (space group P6_3/mmc, antiferromagnetic in PBEsol, unlike the real metal; PBEsol puts this form 37 meV per atom lower than bcc Fe) and O₂ molecules."], "values": {"formation energy": -1.726}, "magnetic_order": "ferrimagnetic", "vCPU_hours": 3.0, "longest_run": "Our DFT code, PBEsol single point with band energies (14 atoms, 600 k-points, bands at 244 k-points, spin-polarised): 98 s on 16 vCPUs (Intel Xeon)"}, {"method": "PBEsol", "program": "VASP 6.6.1", "notes": ["Its formation energy is from hcp Mg (space group P6_3/mmc), hcp Fe (space group P6_3/mmc, antiferromagnetic in PBEsol, unlike the real metal; PBEsol puts this form 36 meV per atom lower than bcc Fe) and O₂ molecules."], "values": {"formation energy": -1.73}, "magnetic_order": "ferrimagnetic"}, {"method": "revPBE", "program": "our DFT code", "values": {"formation energy": -1.585}, "magnetic_order": "ferrimagnetic", "vCPU_hours": 2.6, "longest_run": "Our DFT code, revPBE relaxation (28 atoms, 160 k-points, spin-polarised, 8 steps): 78 s on 16 vCPUs (Intel Xeon)"}, {"method": "RPBE", "program": "our DFT code", "values": {"formation energy": -1.584}, "magnetic_order": "ferrimagnetic", "vCPU_hours": 1.5, "longest_run": "Our DFT code, RPBE relaxation (14 atoms, 300 k-points, spin-polarised, 8 steps): 80 s on 16 vCPUs (Intel Xeon)"}], "GGAs with dispersion forces": [{"method": "BEEF-vdW", "program": "VASP 6.6.1", "values": {"formation energy": -1.768}, "magnetic_order": "ferrimagnetic"}, {"method": "optB88-vdW", "program": "VASP 6.6.1", "values": {"formation energy": -1.96}, "magnetic_order": "ferrimagnetic"}, {"method": "PBE+D3", "program": "our DFT code", "caution": "Some of these results are doubtful; see the notes after them.", "values": {"formation energy": -1.766}, "magnetic_order": "ferrimagnetic", "vCPU_hours": 2.1, "longest_run": "Our DFT code, PBE+D3 single point with band energies (14 atoms, 576 k-points, bands at 383 k-points, spin-polarised): 39 s on 16 vCPUs (AMD EPYC)"}, {"method": "rev-vdW-DF2", "program": "VASP 6.6.1", "values": {"formation energy": -1.855}, "magnetic_order": "ferrimagnetic"}, {"method": "revPBE+D3", "program": "our DFT code", "caution": "Some of these results are doubtful; see the notes after them.", "values": {"formation energy": -1.715}, "magnetic_order": "ferrimagnetic", "vCPU_hours": 2.6, "longest_run": "Our DFT code, revPBE+D3 relaxation (28 atoms, 160 k-points, spin-polarised, 8 steps): 67 s on 16 vCPUs (Intel Xeon)"}, {"method": "rVV10", "program": "VASP 6.6.1", "values": {"formation energy": -1.887}, "magnetic_order": "ferrimagnetic"}, {"method": "vdW-DF-cx", "program": "VASP 6.6.1", "values": {"formation energy": -1.802}, "magnetic_order": "ferrimagnetic"}, {"method": "vdW-DF2", "program": "VASP 6.6.1", "values": {"formation energy": -2.046}, "magnetic_order": "ferrimagnetic"}, {"method": "vdW-DF3-opt2", "program": "VASP 6.6.1", "values": {"formation energy": -1.882}, "magnetic_order": "ferrimagnetic"}], "meta-GGAs": [{"method": "LAK", "program": "VASP 6.6.1", "values": {"formation energy": -2.205}, "magnetic_order": "ferrimagnetic"}, {"method": "r²SCAN", "program": "our DFT code", "values": {"formation energy": -2.075, "cohesive energy": 5.28}, "magnetic_order": "ferrimagnetic", "vCPU_hours": 0.76, "longest_run": "Our DFT code, r²SCAN relaxation (14 atoms, 5×5×5 k-mesh, spin-polarised, 5 steps): 19 s on 16 vCPUs (Intel Xeon)"}, {"method": "r²SCAN", "program": "VASP 6.6.1", "values": {"formation energy": -2.092, "cohesive energy": 5.27}, "magnetic_order": "ferrimagnetic"}, {"method": "r²SCAN", "program": "ABINIT 10.8.3", "notes": ["With this program's PAW files, the formation energies of some oxides, nitrides and fluorides lay 0.04 to 0.07 eV per atom from another program's in tests."], "values": {"formation energy": -2.066}, "magnetic_order": "ferrimagnetic"}, {"method": "r²SCAN+D3", "program": "our DFT code", "caution": "Some of these results are doubtful; see the notes after them.", "values": {"formation energy": -2.109}, "magnetic_order": "ferrimagnetic", "vCPU_hours": 0.76, "longest_run": "Our DFT code, r²SCAN+D3 single point (28 atoms, 64 k-points, spin-polarised, light settings): 29 s on 16 vCPUs (Intel Xeon)"}, {"method": "r²SCAN+D4", "program": "our DFT code", "values": {"formation energy": -2.119}, "magnetic_order": "ferrimagnetic", "vCPU_hours": 0.93, "longest_run": "Our DFT code, r²SCAN+D4 relaxation (14 atoms, 5×5×5 k-mesh, spin-polarised, 6 steps): 44 s on 16 vCPUs (Intel Xeon)"}, {"method": "r²SCAN+rVV10", "program": "our DFT code", "values": {"formation energy": -2.115, "cohesive energy": 5.41}, "magnetic_order": "ferrimagnetic", "vCPU_hours": 0.92, "longest_run": "Our DFT code, r²SCAN+rVV10 relaxation (14 atoms, 5×5×5 k-mesh, spin-polarised, 7 steps): 31 s on 16 vCPUs (Intel Xeon)"}], "functionals with a Hubbard U": [{"method": "PBE+U", "program": "our DFT code", "is_fitted_to_such_measurements": true, "notes": ["The reference energies of O₂, F₂, Cl₂ and each metal with a U, and most values of U, were fitted to measured formation enthalpies, which may have included this crystal's."], "values": {"formation energy": -2.056}, "magnetic_order": "ferrimagnetic", "vCPU_hours": 0.49, "longest_run": "Our DFT code, PBE+U single point (28 atoms, 32 k-points, spin-polarised, light settings): 39 s on 16 vCPUs (Intel Xeon)"}, {"method": "r²SCAN+U", "program": "our DFT code", "is_fitted_to_such_measurements": true, "notes": ["The reference energies of O₂, F₂, Cl₂ and each metal with a U, and most values of U, were fitted to measured formation enthalpies, which may have included this crystal's."], "values": {"formation energy": -2.107}, "magnetic_order": "ferrimagnetic", "vCPU_hours": 0.88, "longest_run": "Our DFT code, r²SCAN+U single point (28 atoms, 32 k-points, spin-polarised, light settings): 46 s on 16 vCPUs (Intel Xeon)"}], "hybrid functionals": [{"method": "B3LYP", "program": "our DFT code", "values": {"formation energy": -2.185}, "magnetic_order": "ferrimagnetic", "vCPU_hours": 4.9, "longest_run": "Our DFT code, B3LYP relaxation (14 atoms, 4×4×4 k-mesh, spin-polarised, 5 steps): 4.6 min on 16 vCPUs (Intel Xeon)"}, {"method": "HSE06", "program": "our DFT code", "values": {"formation energy": -2.085}, "magnetic_order": "ferrimagnetic", "vCPU_hours": 4.4, "longest_run": "Our DFT code, HSE06 relaxation (14 atoms, 4×4×4 k-mesh, spin-polarised, 5 steps): 4.4 min on 16 vCPUs (Intel Xeon)"}, {"method": "HSE06+D3", "program": "our DFT code", "caution": "Some of these results are doubtful; see the notes after them.", "values": {"formation energy": -2.147}, "magnetic_order": "ferrimagnetic", "vCPU_hours": 2.8, "longest_run": "Our DFT code, HSE06+D3 single point (14 atoms, 4×4×4 k-mesh, spin-polarised): 97 s on 16 vCPUs (Intel Xeon)"}, {"method": "HSEsol", "program": "our DFT code", "values": {"formation energy": -2.129}, "magnetic_order": "ferrimagnetic", "vCPU_hours": 12, "longest_run": "Our DFT code, HSEsol relaxation (14 atoms, 4×4×4 k-mesh, spin-polarised, 5 steps): 13 min on 16 vCPUs (Intel Xeon)"}, {"method": "PBE0", "program": "our DFT code", "values": {"formation energy": -2.095}, "magnetic_order": "ferrimagnetic", "vCPU_hours": 2.9, "longest_run": "Our DFT code, PBE0 relaxation (14 atoms, 4×4×4 k-mesh, spin-polarised, 5 steps): 2.0 min on 16 vCPUs (Intel Xeon)"}, {"method": "r²SCAN0", "program": "our DFT code", "values": {"formation energy": -2.355}, "magnetic_order": "ferrimagnetic", "vCPU_hours": 5.0, "longest_run": "Our DFT code, r²SCAN0 relaxation (14 atoms, 4×4×4 k-mesh, spin-polarised, 6 steps): 5.4 min on 16 vCPUs (Intel Xeon)"}, {"method": "r²SCANh", "program": "our DFT code", "values": {"formation energy": -2.185}, "magnetic_order": "ferrimagnetic", "vCPU_hours": 3.6, "longest_run": "Our DFT code, r²SCANh relaxation (14 atoms, 4×4×4 k-mesh, spin-polarised, 5 steps): 4.4 min on 16 vCPUs (Intel Xeon)"}]}, "without_a_value": [{"methods": ["AM05 in VASP"], "why": "It ran, and gave no value of this that we count. Its report says: Elemental O couldn't be calculated in AM05, so there is no formation energy."}, {"methods": ["optB86b-vdW in VASP"], "why": "It ran, and gave no value of this that we count. Its report says: Elemental Fe couldn't be calculated in optB86b-vdW, so there is no formation energy."}, {"methods": ["SCAN in VASP"], "why": "Our set-up doesn't run it."}, {"methods": ["r²SCAN-L in VASP"], "why": "Our set-up doesn't run it."}, {"methods": ["OFR2 in VASP"], "why": "Our set-up doesn't run it."}], "notes_on_the_results": {"notes_on_several_methods": [{"methods": ["PBE+D3", "revPBE+D3", "r²SCAN+D3", "HSE06+D3"], "note": "D3's coefficients change steeply with this crystal's size, which may have given it a false cell, energy, modulus or magnetic order."}]}}